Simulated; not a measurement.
{"formula": "Ca2La6CoRu", "space_group": "Fm-3m", "property": "magnetic moments under pressure", "method": {"name": "r²SCAN, from cells of slightly less and more volume with the shape and atoms relaxed, at 0 K", "program": "dft", "known_error": "In our tests of r²SCAN on three strongly magnetic metals, the net moment's fall with pressure was within 12% of the measured one in two of them, but three times too small in YFe₂, and in 29 crystals whose d ln m/d ln V was 1 or more, another meta-GGA found no magnetic order in half, and typically differed by a factor of two in the rest."}, "notes": ["The remaining notes are on the crystal's structure and ground state.", "r²SCAN puts the magnetic metals Cr, Fe and Co too low in energy beside many of their compounds, so one that has been made can seem unstable, most of all where that element is among its competing phases."], "caution": "Some of these results are doubtful; see the notes after them.", "structure": {"cell": {"a": 11.217}, "sites": [["Ca", "8c", 0.25, 0.25, 0.25], ["La", "24e", 0.2476, 0, 0], ["Co", "4a", 0, 0, 0], ["Ru", "4b", 0.5, 0.5, 0.5]], "relaxed_in": "r²SCAN", "starting_structure": "a calculated one from the Alexandria database"}, "values": {"log_moment_slope_with_log_volume": 11.6, "hydrostatic_bulk_modulus_GPa": 33.7}, "ground_state": {"method": "r²SCAN", "program": "dft", "energy_above_hull_meV_per_atom": 66, "magnetic_order": "ferromagnetic"}, "notes_on_the_results": {"notes": ["With 2% less and more volume (steps of 0.02 in ln V), and the shape and atoms relaxed, in the same magnetic order, the pressure changes by +0.70 and −0.65 GPa, which is a bulk modulus of 33.7 GPa.", "The integral of the spin density's size, which is 0.17 μB per atom, changes by −23.67% when squeezed and by +22.85% when stretched, so d ln m/d ln V is 11.63. The net moment changes by −0.079 and +0.054 μB per formula unit.", "Its elastic constants didn't settle whether the structure is mechanically stable, and these results are for it with its symmetry kept.", "The remaining notes are on the crystal's structure and ground state.", "DFT often gives a metal weak moments that the real one lacks, so this one's may not be real."]}, "run_times": {"this_property": ["r²SCAN relaxation in a fixed cell, 3 runs (10 atoms, 7×7×7 k-mesh, spin-polarised, 3 steps): 40 to 43 s each on 16 vCPUs, summing to 2.1 min."]}}